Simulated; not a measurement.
{"formula": "Hg2PdNpO6", "space_group": "C2/m", "property": "relaxed structure and formation energy", "method": {"name": "r²SCAN", "program": "dft", "known_error": "On compounds of Pa to Cm in our tests, with or without rVV10, it missed over 50 measured formation enthalpies by 0.07 to 0.08 eV per atom and 147 volumes by 2.2% on average."}, "notes": ["A learned potential took the relaxation's first steps, and DFT finished it. No distortion of lower symmetry was looked for, except any that an order of spins or orbitals brings, so the crystal may be unstable against one.", "The values with spin–orbit coupling rest on a further run, with no atom moved and the spins started along c. All the others leave it out. With Pa to Cm we haven't tested the coupling's effect on the formation energy against measurement, and it can differ much between functionals and between programs.", "The hull is built from a list of measured and predicted phases of these elements, in the same method. Most of those were relaxed by a learned potential and then loosely by DFT, which in a few left the potential's cell as it was.", "In our tests the cohesive energies of 22 transition metals missed by 0.4 eV per atom on average, and a compound carries its elements' errors in proportion.", "In our tests the cohesive energies of Th to Cm missed by up to 1 eV per atom.", "A label such as O1 counts that element's sites, in the structure's order.", "Our list of phases has no other structure of this formula, so none was compared.", "A partly filled 5f shell has several states in r²SCAN, and a calculation can end in one that is up to 0.1 eV per atom above the lowest, with another gap and another ranking of the magnetic orders.", "The moments on neptunium are the spins alone, without the orbital moment, which opposes the spin and is usually as large or larger. The real moments on neptunium, and their order, may be quite different, or they may vanish.", "Neptunium has no stable isotope, so this crystal is radioactive.", "Its gap is called direct or indirect in the zone of the magnetic cell, which is twice as large as the crystal's primitive cell and folds its bands. r²SCAN puts the filled 5f levels of neptunium too high and the empty ones too low, so the real gap may be much wider than r²SCAN's, as it was by 1.5 to 2 eV in our tests of three dioxides.", "r²SCAN can choose the wrong magnetic order, or give one to a crystal that really has none."], "caution": "Some of these results are doubtful; see the notes after them.", "values": {"formation_energy_eV_per_atom": -1.439, "energy_above_hull_meV_per_atom": 32, "cohesive_energy_eV_per_atom": 4.08, "band_gap_eV": 1.13, "gap_is_direct": true, "least_direct_gap_eV": 1.13, "density_g_per_cm3": 10.06, "volume_Å3_per_atom": 13.88, "magnetic_order": "antiferromagnetic", "kind_of_order_is_decided_in_this_method": false, "net_moment_μB_per_formula_unit": 0.0, "formation_energy_with_spin_orbit_eV_per_atom": -1.462, "band_gap_with_spin_orbit_eV": 1.08, "dimensions_of_bonding": 3, "is_polar": false, "nearest_neighbours_Å": {"Np–O": 1.92, "Pd–O": 1.99, "Hg–O": 2.14}, "neighbours": {"Hg": "5 O (1 at 2.14, 2 at 2.30 and 2 at 2.61 Å) [2 more O at 3.01 Å]", "Pd": "4 O at 1.99 Å [PdO₄ square, angles 84 to 96°]", "Np": "6 O (2 at 1.92 and 4 at 2.16 Å, the nearest two 180° apart) [NpO₆ octahedron, uneven bonds, angles 87 to 93°]", "O1": "1 Np at 1.92 Å and 1 Hg at 2.14 Å", "O2": "1 Pd at 1.99 Å, 1 Np at 2.16 Å and 2 Hg at 2.30 and 2.61 Å"}, "shortest_distances_of_other_pairs_Å": {"Hg–Pd": 3.16, "Hg–Np": 3.54, "Hg–Hg": 3.7, "Pd–Np": 3.75}, "lowest_mixture_of_other_formulas": [{"formula": "HgNpO4", "space_group": "Cmmm", "share_of_atoms": 0.6, "formation_energy_eV_per_atom": -2.122, "structure_is_from": "our own calculations"}, {"formula": "HgO", "space_group": "Pnma", "share_of_atoms": 0.2, "formation_energy_eV_per_atom": -0.403, "structure_is_from": "the Materials Project"}, {"formula": "PdO", "space_group": "P4_2/mmc", "share_of_atoms": 0.2, "formation_energy_eV_per_atom": -0.586, "structure_is_from": "the Materials Project"}], "energy_above_that_mixture_meV_per_atom": 32}, "structure": {"cell": {"a": 10.749, "b": 5.693, "c": 4.881, "beta": 111.67}, "sites": [["Hg", "4i", 0.2156, 0, 0.7029], ["Pd", "2a", 0, 0, 0], ["Np", "2d", 0, 0.5, 0.5], ["O", "4i", 0.3342, 0, 0.1645], ["O", "8j", 0.0898, 0.2341, 0.315]], "relaxed_in": "r²SCAN", "before_relaxation": {"source": "a calculated one from the Alexandria database", "space_group": "C2/m", "cell": {"a": 10.986, "b": 5.76, "c": 4.979, "beta": 112.3}, "sites": [["Hg", "4i", 0.2164, 0, 0.7015], ["Pd", "2a", 0, 0, 0], ["Np", "2d", 0, 0.5, 0.5], ["O", "4i", 0.3364, 0, 0.1631], ["O", "8j", 0.0874, 0.2347, 0.3161]]}}, "notes_on_the_results": {"notes": ["Through its 5 O, Hg shares edges with 2 Hg, 1 Pd and 1 Np, and corners with 2 Pd and 3 Np. Through its 4 O, Pd shares edges with 2 Hg, and corners with 4 Hg and 4 Np. Through its 6 O, Np shares edges with 2 Hg, and corners with 6 Hg and 4 Pd.", "The formation energy is relative to solid Hg, fcc Pd (ferromagnetic in r²SCAN, unlike the real metal; the moments lower that metal by about 10 meV per Pd atom), α-Np and O₂ molecules.", "The magnetic order is undecided, since the lowest states are too close to rank with confidence.", "The gap depends on the order: in r²SCAN and on the same k-points, another state, with a net moment of 1.0 μB per formula unit, has a gap that is 0.09 eV narrower."]}, "run_times": {"relaxation_and_ground_state": ["The learned potential PET-OMat, first guess at the structure, which DFT may not use (10 atoms): 7 s on 4 vCPUs (AMD EPYC).", "r²SCAN single point, 10 runs: from 12 s (10 atoms, 48 k-points, light settings) to 83 s (20 atoms, 24 k-points, spin-polarised, light settings) on 4 vCPUs (Intel Xeon), summing to 6.5 min.", "r²SCAN single point, 9 runs (spin-polarised): from 12 s (10 atoms, 72 k-points) to 48 s (20 atoms, 24 k-points, light settings) on 16 vCPUs, summing to 5.0 min.", "r²SCAN relaxation (10 atoms, 72 k-points, spin-polarised, 9 steps): 70 s on 16 vCPUs (Intel Xeon).", "r²SCAN single point with band energies, 3 runs (20 atoms, spin-polarised): from 12 s (24 k-points, bands at 12 k-points) to 3.1 min (168 k-points, bands at 155 k-points) on 16 vCPUs, summing to 5.5 min.", "r²SCAN+SOC single point with band energies (20 atoms, 24 k-points, bands at 12 k-points): 1.9 min on 16 vCPUs (AMD EPYC).", "Together these used 4.0 vCPU-hours."]}}